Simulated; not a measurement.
{"series": "Reduction of Mo(V) with only water's ligands, at a net charge of q, to Mo(IV), with no proton", "what_changes": "the net charge q, by protons", "about": "These values are gathered from the members' own records, and the series may have further members that aren't given here. A pair of members is compared in the methods that have both. The methods disagree on it if two put it in opposite orders, each by more than any stated margin, and it's otherwise too close to tell if one is within that margin. Signs are counted likewise. A percentage is null where the mean size is within the margin. Agreement between methods doesn't show that they're right.", "quantities": [{"quantity": "standard potential against the hydrogen electrode, in V, with 12 outer waters", "methods_and_checks": ["Single points in def2-TZVPD and SMD water, with any CCSD(T) in a local approximation (DLPNO) and near its basis limit, on B3LYP-D4's structures and vibrations of the lowest forms that a learned potential proposed, at 25 °C. Any CCSD(T) has ωB97M-V's outer waters. All methods share their arrangements, which scatter by about 6 kJ/mol a solute, so small differences between members may be chance. Against 76 potentials that were measured, or follow from measured constants, ωB97M-V's values with 12 outer waters were 0.20 V off on average (34% of their mean size), with a mean error of +0.12. The other methods' average misses were: PBE0-D3(BJ) 0.19, r²SCAN-D4 0.31, CCSD(T) 0.08 (on 12). Between like-charged cases that differ only in the ion or the ligand, the 104 changes were off by 35% of their measured mean size, and 96% of the 83 of 0.2 V or more had the right sign. Within one oxidation state, the 46 changes were off by 14% of their measured mean size, and 100% of the 35 of 0.2 V or more had the right sign. The check of ωB97M-V, whose marks were 0.3 V, 50% and 85%, was passed."], "members": [{"member": "q = +2", "note": "[MoO(OH)(H₂O)₄]²⁺ + e⁻ ⇌ [Mo(OH)₃(H₂O)₃]⁺.", "ωB97M-V": 0.0, "PBE0-D3(BJ)": 0.01, "r²SCAN-D4": -0.25}, {"member": "q = +1", "note": "[MoO(OH)₂(H₂O)₃]⁺ + e⁻ ⇌ [Mo(OH)₄(H₂O)₂].", "ωB97M-V": -0.33, "PBE0-D3(BJ)": -0.38, "r²SCAN-D4": -0.6}, {"member": "q = 0", "note": "[MoO(OH)₃(H₂O)] + H₂O + e⁻ ⇌ [Mo(OH)₅(H₂O)]⁻.", "ωB97M-V": -0.64, "PBE0-D3(BJ)": -0.78, "r²SCAN-D4": -0.93}], "agreement": {"margin": 0.05, "all methods": {"on_each_member's_sign": {"agree": 2, "disagree": 0, "too_close_to_tell": 1}, "on_each_pair's_order": {"agree": 3, "disagree": 0}}, "PBE0-D3(BJ) against ωB97M-V": {"on_each_member's_sign": {"agree": 2, "disagree": 0, "too_close_to_tell": 1}, "on_each_pair's_order": {"agree": 3, "disagree": 0}, "mean_difference": -0.06, "mean_absolute_difference_as_percent_of_the_mean_size": 20.6, "mean_absolute_difference_in_changes_between_members_as_percent_of_their_mean_size": 23.4}, "r²SCAN-D4 against ωB97M-V": {"on_each_member's_sign": {"agree": 2, "disagree": 0, "too_close_to_tell": 1}, "on_each_pair's_order": {"agree": 3, "disagree": 0}, "mean_difference": -0.27, "mean_absolute_difference_as_percent_of_the_mean_size": 83.5, "mean_absolute_difference_in_changes_between_members_as_percent_of_their_mean_size": 6.3}}}, {"quantity": "standard potential against the hydrogen electrode, in V, with no outer waters", "methods_and_checks": ["Single points in def2-TZVPD and SMD water, with any CCSD(T) in a local approximation (DLPNO) and near its basis limit, on B3LYP-D4's structures and vibrations of the lowest forms that a learned potential proposed, at 25 °C. Each species' form was chosen by ωB97M-V, allowing for outer waters, and so needn't be its lowest without them, or in another method. Against 76 potentials that were measured, or follow from measured constants, ωB97M-V's values with no outer waters were 0.47 V off on average (83% of their mean size), with a mean error of +0.43. The other methods' average misses were: PBE0-D3(BJ) 0.36, r²SCAN-D4 0.27, LC-ωPBE-D3(BJ) 0.44, CCSD(T) 0.29 (on 12). Between like-charged cases that differ only in the ion or the ligand, the 104 changes were off by 29% of their measured mean size, and 99% of the 83 of 0.2 V or more had the right sign. Within one oxidation state, the 46 changes were off by 18% of their measured mean size, and 100% of the 35 of 0.2 V or more had the right sign. The check of ωB97M-V, whose marks were 0.3 V, 50% and 85%, was missed."], "members": [{"member": "q = +2", "note": "[MoO(OH)(H₂O)₄]²⁺ + e⁻ ⇌ [Mo(OH)₃(H₂O)₃]⁺.", "ωB97M-V": 0.42, "PBE0-D3(BJ)": 0.22, "r²SCAN-D4": 0.04, "LC-ωPBE-D3(BJ)": 0.31}, {"member": "q = +1", "note": "[MoO(OH)₂(H₂O)₃]⁺ + e⁻ ⇌ [Mo(OH)₄(H₂O)₂].", "ωB97M-V": -0.19, "PBE0-D3(BJ)": -0.42, "r²SCAN-D4": -0.62, "LC-ωPBE-D3(BJ)": -0.3}, {"member": "q = 0", "note": "[MoO(OH)₃(H₂O)] + H₂O + e⁻ ⇌ [Mo(OH)₅(H₂O)]⁻.", "ωB97M-V": -0.87, "PBE0-D3(BJ)": -1.19, "r²SCAN-D4": -1.32, "LC-ωPBE-D3(BJ)": -1.02}], "agreement": {"margin": 0.05, "all methods": {"on_each_member's_sign": {"agree": 2, "disagree": 0, "too_close_to_tell": 1}, "on_each_pair's_order": {"agree": 3, "disagree": 0}}, "PBE0-D3(BJ) against ωB97M-V": {"on_each_member's_sign": {"agree": 3, "disagree": 0}, "on_each_pair's_order": {"agree": 3, "disagree": 0}, "mean_difference": -0.25, "mean_absolute_difference_as_percent_of_the_mean_size": 50.7, "mean_absolute_difference_in_changes_between_members_as_percent_of_their_mean_size": 9.3}, "r²SCAN-D4 against ωB97M-V": {"on_each_member's_sign": {"agree": 2, "disagree": 0, "too_close_to_tell": 1}, "on_each_pair's_order": {"agree": 3, "disagree": 0}, "mean_difference": -0.42, "mean_absolute_difference_as_percent_of_the_mean_size": 85.1, "mean_absolute_difference_in_changes_between_members_as_percent_of_their_mean_size": 5.4}, "LC-ωPBE-D3(BJ) against ωB97M-V": {"on_each_member's_sign": {"agree": 3, "disagree": 0}, "on_each_pair's_order": {"agree": 3, "disagree": 0}, "mean_difference": -0.123, "mean_absolute_difference_as_percent_of_the_mean_size": 25.0, "mean_absolute_difference_in_changes_between_members_as_percent_of_their_mean_size": 3.1}}}]}